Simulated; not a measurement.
{"material": "amorphous Fe₅₉Co₂₁Hf₂₀", "nominal_atomic_percent": {"Co": 21.0, "Fe": 59.0, "Hf": 20.0}, "how_its_cells_were_made": "The learned potential PET-OMat-S 1.0 cooled 4 melts of about 100 atoms (starting temperature 1700 to 1900 K) at 14 to 40 K/ps, with its pressure corrected to DFT's, to 45% of their starting temperature, and then to 300 K in a few ps. VASP, in r²SCAN at one k-point, with collinear spin from a ferromagnetic start, then relaxed each glass's atoms and volume at 0 K. So fast a quench leaves more disorder than a real glass has, and the composition may really crystallise or unmix.", "cell": "Number 2 of 4. One cell's values scatter about the glass's.", "atoms_in_the_cell": {"Co": 22, "Fe": 60, "Hf": 20}, "structure": {"method": "A learned potential's quench, relaxed in r²SCAN by VASP.", "cubic_cell_side_angstrom": 11.133, "positions_angstrom": {"Co": [[1.49, 3.28, 8.64], [3.28, 4.93, 8.13], [10.82, 9.84, 6.98], [7.09, 7.85, 6.71], [8.95, 5.68, 2.37], [7.71, 7.3, 9.15], [0.97, 10.19, 5.04], [6.93, 3.94, 5.76], [5.88, 10.12, 6.85], [0.03, 9.58, 1.12], [1.36, 5.45, 9.59], [6.84, 6.91, 2.59], [0.56, 10.3, 9.59], [0.11, 1.57, 9.38], [2.86, 5.98, 5.81], [6.39, 9.54, 1.79], [9.73, 0.53, 7.94], [4.01, 8.51, 0.39], [7.5, 2.17, 3.54], [4.55, 4.06, 6.32], [3.73, 6.63, 10.18], [10.47, 10.77, 3.14]], "Fe": [[5.87, 1.94, 7.05], [3.99, 10.16, 2.37], [8.42, 6.66, 0.26], [3.73, 1.41, 3.3], [9.79, 1.83, 3.28], [2.96, 8.06, 4.35], [8.12, 1.7, 5.89], [8.09, 2.84, 8.09], [2.46, 1.11, 9.9], [8.68, 3.37, 1.53], [7.96, 6.62, 4.72], [8.16, 10.31, 6.41], [5.94, 5.74, 9.93], [5.15, 1.89, 9.68], [3.3, 3.94, 4.16], [4.27, 0.09, 8.08], [2.23, 10.29, 0.44], [3.74, 1.79, 5.73], [10.42, 5.21, 0.09], [9.63, 9.11, 4.86], [6.04, 0.56, 5.17], [0.94, 3.39, 11.0], [8.22, 11.02, 3.91], [9.56, 10.86, 10.37], [5.89, 3.87, 8.43], [4.7, 7.98, 2.71], [1.03, 7.93, 5.87], [0.48, 8.6, 3.37], [2.41, 9.34, 7.14], [0.89, 4.31, 4.57], [10.99, 6.98, 1.65], [1.74, 5.58, 0.85], [9.26, 2.23, 10.3], [9.89, 8.42, 10.62], [3.63, 2.53, 8.04], [2.14, 3.42, 6.36], [5.43, 2.88, 4.37], [2.99, 1.4, 1.06], [2.28, 8.14, 1.94], [10.37, 4.02, 9.09], [5.26, 6.18, 7.55], [6.15, 7.56, 0.39], [2.91, 9.64, 9.39], [2.81, 7.2, 8.01], [1.74, 10.6, 2.78], [2.31, 3.54, 2.0], [8.2, 4.68, 9.87], [6.94, 4.53, 3.2], [9.98, 6.47, 9.17], [7.01, 2.85, 10.7], [7.59, 9.36, 10.72], [11.07, 4.28, 2.32], [2.0, 6.0, 3.27], [10.24, 0.46, 5.46], [9.55, 7.66, 6.82], [0.4, 8.11, 8.27], [6.82, 4.99, 0.88], [5.9, 0.45, 2.84], [8.95, 9.27, 8.54], [4.49, 8.19, 6.36]], "Hf": [[3.62, 3.86, 10.5], [1.6, 0.69, 7.27], [0.18, 1.16, 0.98], [5.31, 6.04, 4.77], [1.36, 7.81, 10.62], [3.58, 10.5, 5.04], [9.21, 4.03, 4.44], [8.02, 0.63, 1.16], [4.97, 10.92, 11.09], [5.45, 8.57, 8.95], [4.32, 5.74, 1.69], [8.85, 8.62, 2.21], [5.43, 2.75, 1.65], [10.59, 2.77, 6.77], [1.26, 1.77, 4.14], [10.57, 6.54, 4.34], [7.23, 0.41, 8.93], [8.28, 5.38, 7.28], [6.47, 9.03, 4.42], [0.56, 5.58, 7.14]]}}, "density": {"method": "The volume that VASP's r²SCAN gave after the learned potential's quench.", "known_error": "Against 31 measured amorphous metals it was 3% high on average, and its root-mean-square error in a change was 9%.", "g_per_cm3": 9.89}}